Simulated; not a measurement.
{"formula": "Sr2Zn2O2SeS", "space_group": "P3m1", "property": "point defect", "of": {"defect": "N on O's site", "site": ["O", "1c", "2/3", "1/3", 0.4257]}, "method": {"name": "r²SCAN supercell at one k-point, searched from several starting structures in PBEsol, corrected for its size, and set against HSE06's band edges", "program": "VASP 6.6.1, with our DFT code for the band edges and the permittivity, and pydefect 0.10.1 for the correction", "known_error": "Twenty-four acceptors' levels were 0.26 eV from measured ones on average, and mostly too deep; formation energies were 0.5 eV off for Schottky and Frenkel pairs, nearly all in halides, and a like calculation of neutral oxygen vacancies was 0.8 eV off."}, "notes": ["Charges from +1 to −1 were calculated, in a supercell of 56 atoms whose images lie 10.5 Å apart. There, at one mean-value k-point, away from Γ, VASP relaxed twelve defect structures with PBEsol, and then, with r²SCAN, the best at each charge that the defect held. A relaxation stops, often at its first step in the second functional, once it is predicted to gain under 4 meV more in the first or 8 meV in the second, and that gain is counted. One that runs out of steps may have up to 50 meV left. The size correction (after Kumagai and Oba) uses a static permittivity of 9.2 to 10.9 by axis. Of two sites it is on the one that is lowest at a charge of −1, by 0.04 eV in PBEsol. Its other charges were started only there, and on another site its levels may differ.", "N₂ and O₂ are taken as no richer than at 1000 K and 1 bar, and all else is at 0 K.", "The remaining notes are on the crystal's structure and ground state.", "The gap in r²SCAN is typically 20 to 30% too narrow, by our tests."], "caution": "Some of these results are doubtful; see the notes after them.", "values": {"host_band_gap_eV": 3.1, "stable_charges": [1, 0, -1], "transition_levels": [{"charges": "+1/0", "above_valence_band_eV": 0.27, "below_conduction_band_eV": 2.83}, {"charges": "0/-1", "above_valence_band_eV": 1.69, "below_conduction_band_eV": 1.41}], "formation_energy_with_fermi_level_at_valence_band_top_eV": {"+1": 2.74, "0": 3.01, "-1": 4.7}, "formation_energy_with_fermi_level_in_mid_gap_eV": 3.01, "growth_for_these_energies": {"favours_the_defect": "most", "chemical_potentials_from_elements_at_0_K_eV": {"N": -1.03, "O": -3.27}, "in_equilibrium_with": ["N₂ gas at 1000 K and 1 bar", "elemental Zn", "solid ZnO from the Materials Project"]}, "unpaired_electrons": {"+1": 2, "0": 1, "-1": 0}, "capture_of_a_carrier": {"charge_before": -1, "captures": "hole", "zero_phonon_line_eV": 1.69, "relaxation_energy_eV": 0.56, "mean_phonon_energy_meV": 34, "huang_rhys_factor": 16.5, "classical_barrier_to_nonradiative_capture_eV": 0.57, "emission_peak_if_radiative_eV": 1.13, "emission_width_at_300_K_eV": 0.43}}, "structure": {"cell": {"a": 3.968, "c": 11.684}, "sites": [["Sr", "1a", 0, 0, 0], ["Sr", "1b", "1/3", "2/3", 0.4887], ["Zn", "1c", "2/3", "1/3", 0.2643], ["Zn", "1c", "2/3", "1/3", 0.7754], ["O", "1c", "2/3", "1/3", 0.4257], ["O", "1c", "2/3", "1/3", 0.9369], ["Se", "1a", 0, 0, 0.6931], ["S", "1b", "1/3", "2/3", 0.1945]], "relaxed_in": "r²SCAN", "starting_structure": "a calculated one from the Open Quantum Materials Database"}, "ground_state": {"method": "r²SCAN", "program": "our DFT code", "energy_above_hull_meV_per_atom": 3, "magnetic_order": "none"}, "notes_on_the_results": {"notes": ["Aligned by the mean electrostatic potential, HSE06's valence-band top lies 0.39 eV below r²SCAN's, and its conduction-band bottom 0.18 eV above r²SCAN's, whose gap is 2.53 eV with the supercell's settings. Unless it is said below, a deep level stays put while those edges move, so its depth changes by that edge's shift.", "At a charge of −1, it has 1 Zn at 1.84 Å and 3 Sr at 2.39 Å, where O had 1 Zn at 1.89 Å and 3 Sr at 2.41 Å. At a charge of 0, with one unpaired electron and 83% of the atoms' spin on one N, it has 1 Zn at 1.89 Å and 3 Sr at 2.45 to 2.52 Å, where O had 1 Zn at 1.89 Å and 3 Sr at 2.41 Å. At a charge of +1, with two unpaired electrons and 80% of the atoms' spin on one N, it has 1 Zn at 1.94 Å and 3 Sr at 2.62 Å, where O had 1 Zn at 1.89 Å and 3 Sr at 2.41 Å.", "These energies put the crystal 3 meV per atom above its competing phases of other formulas, which is within the functional's error, so it is taken as level with them, which narrows the chemical potentials' range or fixes them.", "At a charge of −1 the defect can capture a hole from the valence-band top, which frees 1.69 eV. The atoms then move, by 2.0 amu^½ Å in mass-weighted distance, and give 0.56 eV to phonons, so the emission peaks at 1.13 eV. Of that relaxation, 0.22 eV is the correction for the cell's size, mostly for the ions' polarisation beyond it. The motion and its forces are only those within the cell. By the forces that set off that motion, the phonons' mean energy is 34 meV, and so the Huang–Rhys factor is 16. That makes the band 0.33 eV wide at half its height in the cold, and 0.43 eV at 300 K. The two states' parabolas cross 0.57 eV up, which is the classical barrier to capture without light. Any error in HSE06's gap passes into these energies. Stiff modes rule the phonons' mean energy, so the Huang–Rhys factor is a lower bound. In our tests in GaN, this method's emission peaks were 0.15 to 0.9 eV too low.", "The level (+1/0) lies inside r²SCAN's own valence band, and would leave the gap if it moved with that edge to HSE06's. Each charge's spin was chosen at a k-point that splits degenerate levels, and in PBEsol unless another came close there, so a higher one may be the true one. Only the nearest neighbours are listed, so longer bonds may be left out. HSE06 often makes so wide a gap too narrow, by a few tenths of an eV or, in the widest, by over 2 eV, so levels may lie further from one edge or both than is given, and one just inside the true gap may be missed. The edges' error also passes into the formation energies of charged states, and of those with a shallow or localised carrier."]}, "run_times": {"this_property": ["Our DFT code, r²SCAN single point (8 atoms, 72 k-points): 7 s on 4 vCPUs (AMD EPYC).", "Our DFT code, HSE06 single point (8 atoms, 72 k-points): 36 s on 16 vCPUs (AMD EPYC).", "Our DFT code, r²SCAN single point with band energies (8 atoms, 144 k-points, bands at 4 k-points): 7 s on 4 vCPUs (AMD EPYC).", "Our DFT code, r²SCAN DFPT Γ-point phonons, permittivity and Born charges with their ground state (8 atoms, 144 k-points, further k-points of its own for the field's response): 40 s on 16 vCPUs (AMD EPYC).", "pydefect, finite-size charge corrections, 12 runs: 2 to 3 s each on 4 vCPUs (AMD EPYC), summing to 29 s.", "Its runs, timed or not, include those on the perfect crystal, and any on an element, but not those behind its hull of competing phases."]}}